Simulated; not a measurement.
{"formula": "CsKUS3", "space_group": "C2/c", "property": "magnetic ground state among collinear orders", "method": {"name": "r²SCAN+rVV10", "program": "dft", "known_error": "On compounds of Ce, Yb and the actinides in our tests, it told rightly whether a magnet has a net moment or is an antiferromagnet in 29 of 41, and gave moments to 30 of 43 that have no magnetic order. Its competing phases and elements may have used any of our builds. Put on one zero, their energies agreed within 0.13 meV per atom in nine of ten, but about one magnetic run in fifty ended in another state."}, "notes": ["The moments are spins alone, and a site's is that within a sphere whose radius is about 0.4 of its atom's shortest bond.", "A label such as S1 counts that element's sites, in the structure's order.", "The values with spin–orbit coupling rest on a further run, with no atom moved and the spins started along c. All the others leave it out. A small change in an actinide's spin doesn't show that the coupling matters little.", "A partly filled 5f shell has several states in r²SCAN, and a calculation can end in one that is up to 0.1 eV per atom above the lowest, with another gap and another ranking of the magnetic orders.", "The moments on uranium are the spins alone, without the orbital moment, which opposes the spin and is usually as large or larger. The real moments on uranium, and their order, may be quite different, or they may vanish.", "r²SCAN puts the filled 5f levels of uranium too high and the empty ones too low, so the real gap may be much wider than r²SCAN's.", "With spin–orbit coupling a gap in r²SCAN+rVV10 is usually too narrow, so it needn't be nearer the real one than the gap without."], "caution": "Some of these results are doubtful; see the notes after them.", "values": {"magnetic_order": "ferromagnetic", "kind_of_order_is_decided_in_this_method": false, "net_moment_μB_per_formula_unit": 2.0, "magnetisation_T": 0.12, "site_moments_μB": {"U": 1.82, "S1": -0.05, "S2": -0.05}, "with_spin_orbit": {"sizes_of_spin_moments_μB": {"U": 1.7}, "net_spin_moment_μB_per_formula_unit": 1.9}, "without_it_on_the_same_k_points": {"sizes_of_spin_moments_μB": {"U": 1.82}, "net_spin_moment_μB_per_formula_unit": 2.0}, "list_of_orders": [{"order": "parallel spins", "energy_meV_per_magnetic_atom": 0}, {"order": "spins opposed in none of the U–U pairs at 4.01 Å, all at 7.43 Å and half at 7.50 Å", "energy_meV_per_magnetic_atom": 0.1}, {"order": "spins opposed in none of the U–U pairs at 4.01 Å, none at 7.43 Å and all at 7.50 Å", "energy_meV_per_magnetic_atom": 0.1}, {"order": "spins opposed in 1/4 of the U–U pairs at 4.01 Å, all at 7.43 Å and 3/4 at 7.50 Å", "energy_meV_per_magnetic_atom": 0.7}, {"order": "spins opposed in all of the U–U pairs at 4.01 Å, all at 7.43 Å and half at 7.50 Å", "energy_meV_per_magnetic_atom": 3.2}]}, "structure": {"cell": {"a": 7.43, "b": 15.386, "c": 7.268, "beta": 104.44}, "sites": [["Cs", "4e", 0, 0.2537, 0.25], ["K", "4e", 0, 0.5828, 0.25], ["U", "4e", 0, 0.9449, 0.25], ["S", "4e", 0, 0.7808, 0.25], ["S", "8f", 0.2183, 0.0503, 0.5026]], "relaxed_in": "r²SCAN+rVV10", "starting_structure": "a calculated one from the Alexandria database"}, "ground_state": {"method": "r²SCAN+rVV10", "program": "dft", "energy_above_hull_meV_per_atom": 87}, "notes_on_the_results": {"notes": ["By their coarse meshes of k-points, the list's energies can be several meV off.", "The magnetic order is undecided, since the lowest states are too close to rank with confidence. One of them has opposed spins and no net moment, and the values are for another.", "This is the lowest state found from 16 collinear starts. The list's distances and energies, per U, are from rougher runs with fewer k-points, on the structure relaxed from parallel spins. With the full k-points, and relaxed only where that promised a gain, the best other state lies 0.1 meV per U higher. In the rougher runs, an opposed order at +3.2 meV per U has a gap in r²SCAN+rVV10 that is 0.34 eV wider than parallel spins'. The list leaves out further states, from +1.2 up."]}}